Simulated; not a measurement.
{"material": "amorphous Al₆₃Hf₁₅Zr₁₅Y₇ oxynitride with 40% N", "nominal_atomic_percent": {"Al": 26.53, "Hf": 6.32, "N": 23.16, "O": 34.74, "Y": 2.95, "Zr": 6.32}, "how_its_cells_were_made": "The learned potential PET-MAD-S 1.6 cooled 6 melts of about 97 atoms (starting temperature 3300 to 3800 K) at 72 to 84 K/ps, with its pressure corrected to DFT's, to 45% of their starting temperature, and then to 300 K in a few ps. VASP, in r²SCAN+rVV10 without spin, then relaxed each glass's atoms and volume at 0 K. Springs kept the hot anions from pairing. So fast a quench leaves more disorder than a real glass has, and the composition may really crystallise or unmix.", "cell": "Number 2 of 6. One cell's values scatter about the glass's.", "atoms_in_the_cell": {"Al": 25, "Hf": 6, "N": 22, "O": 33, "Y": 3, "Zr": 6}, "structure": {"method": "A learned potential's quench, last relaxed in r²SCAN+rVV10 by our DFT code.", "cubic_cell_side_angstrom": 10.475, "positions_angstrom": {"Al": [[4.0, 10.0, 5.82], [0.56, 1.4, 1.56], [7.82, 0.49, 7.96], [2.78, 7.61, 4.43], [8.1, 7.94, 2.13], [2.35, 5.24, 7.46], [0.8, 2.31, 4.2], [10.22, 1.42, 9.28], [6.3, 0.62, 5.27], [2.93, 7.1, 10.12], [8.28, 3.6, 8.65], [0.61, 2.96, 7.04], [10.1, 3.96, 2.41], [3.5, 3.54, 9.95], [0.41, 6.94, 1.9], [6.53, 8.31, 7.24], [5.01, 5.41, 0.77], [8.97, 8.07, 4.98], [7.86, 6.51, 9.65], [3.93, 2.01, 4.28], [5.91, 7.8, 4.62], [0.92, 5.58, 4.89], [7.94, 5.06, 1.43], [9.05, 0.9, 4.87], [3.75, 2.47, 7.04]], "Hf": [[3.2, 0.11, 9.18], [10.05, 7.23, 7.49], [2.59, 3.62, 2.33], [5.9, 8.69, 10.35], [6.35, 3.06, 3.02], [4.57, 5.19, 5.05]], "N": [[10.09, 1.25, 3.17], [1.28, 7.24, 3.48], [9.9, 9.65, 4.97], [3.55, 2.26, 0.85], [4.63, 1.37, 5.83], [6.38, 7.22, 8.83], [4.82, 10.42, 0.1], [5.73, 9.31, 5.65], [5.9, 6.56, 6.13], [0.91, 4.12, 3.68], [6.8, 2.11, 1.26], [2.57, 9.43, 4.76], [4.05, 4.29, 6.82], [7.58, 7.52, 3.87], [0.71, 3.21, 1.06], [10.02, 3.08, 8.54], [4.28, 3.72, 3.62], [5.29, 4.22, 9.75], [2.36, 1.72, 3.41], [9.79, 6.38, 5.5], [9.85, 8.54, 1.91], [1.26, 6.65, 0.3]], "O": [[9.25, 7.47, 9.32], [7.77, 0.79, 6.26], [6.66, 9.75, 8.49], [3.34, 4.87, 0.91], [4.02, 2.04, 8.74], [7.35, 2.06, 8.75], [7.08, 9.23, 1.38], [2.05, 1.91, 6.87], [9.49, 0.17, 8.28], [2.15, 4.06, 9.0], [10.3, 1.97, 5.7], [1.62, 10.38, 1.55], [9.77, 0.82, 0.4], [1.32, 0.63, 9.23], [9.74, 5.56, 1.68], [7.44, 1.3, 3.98], [4.59, 7.16, 0.49], [8.18, 7.96, 6.65], [5.06, 1.09, 3.22], [3.31, 9.86, 7.4], [0.71, 5.82, 8.2], [2.65, 8.82, 9.95], [7.62, 4.82, 7.54], [8.37, 3.79, 2.65], [6.21, 4.84, 1.9], [1.22, 4.38, 6.29], [4.43, 7.09, 3.92], [3.43, 6.36, 8.54], [7.5, 6.77, 0.91], [6.61, 4.29, 4.75], [8.37, 4.77, 10.07], [0.82, 8.6, 7.84], [2.6, 6.24, 5.61]], "Y": [[1.05, 10.32, 6.66], [8.2, 0.58, 1.93], [0.39, 9.02, 10.16]], "Zr": [[0.49, 4.82, 10.04], [3.64, 0.58, 1.85], [7.73, 5.65, 5.66], [0.8, 9.43, 3.39], [5.77, 1.98, 10.13], [5.3, 5.52, 8.11]]}}, "density": {"method": "The volume that VASP's r²SCAN+rVV10 gave after the learned potential's quench.", "known_error": "It was 4% from the measured density (root mean square) in 45 oxide glasses and dense films.", "g_per_cm3": 4.91}, "thermal_conductivity": {"method": "Calculated by the harmonic theory of Allen and Feldman, in r²SCAN+rVV10 without spin, by our plane-wave PAW DFT code. That relaxed the cell's atoms again at its volume, to 0.003 eV/Å, and found its force constants by perturbation theory, at 500 eV and Γ. They were interpolated to 4×4×4 wavevectors, with the long-ranged forces of the Born charges. A mode's diffusivity sums its couplings to the others by the heat flux, and we gave that sum's delta function a Gaussian's standard deviation of 1.4 meV, which is four spacings of the lower half of the modes. The modes have Bose–Einstein statistics, and the structure is frozen at every temperature. Anharmonicity, the long free paths of sound waves, any electrons' heat and a film's interfaces are left out.", "known_error": "It usually reads low, and it failed its check on films. For about 55 bulk oxide glasses at room temperature, it gave a median 0.8 of the measured value, and 0.65 to 1.1 for eight in ten. About a quarter of those were measured as diffusivities, which we multiplied by our own heat capacities. For 19 oxide and nitride films the median was 0.8 too, but that range was 0.5 to 1.6, and it predicted the changes between one laboratory's films no better than assuming none. In–Zn and In–Ga–Zn oxides read 0.45 to 0.75, and no oxide of Hf or Zr could be checked. Other temperatures are nearly unchecked, and the cold values can be much lower still, as Si₃N₄'s was at 100 K.", "at_300_k_w_per_m_k": 0.992, "along_x_y_and_z_at_300_k_w_per_m_k": [1.04, 0.929, 1.0], "by_temperature_w_per_m_k": {"100 K": 0.414, "150 K": 0.62, "200 K": 0.781, "250 K": 0.902, "300 K": 0.992, "400 K": 1.11, "500 K": 1.17, "600 K": 1.22}}, "dielectric_response": {"method": "Perturbation theory in r²SCAN+rVV10 by our DFT code, on a shifted 2×2×2 mesh, with the ions' part from the harmonic modes at Γ. One soft mode can dominate that part in a cell.", "known_error": "These weren't themselves checked against measurements. In 356 oxide cells both constants were a median 2% above those of a method in VASP, whose static constant erred by about 25% against measured oxides. That one was 1.6 to 1.8 times too high for five of nine films with much La or Zr, and only 0.4 to 0.6 of the four highest measured constants, those of Nb₂O₅, SrTa₂O₆, LaLuO₃ and a bismuth borate.", "electronic_dielectric_constant": 4.33, "static_dielectric_constant": 15.2, "mean_born_charges_e": {"Al": 2.74, "Hf": 4.6, "N": -2.75, "O": -2.25, "Y": 3.8, "Zr": 4.54}}, "run_times": ["r²SCAN+rVV10 relaxation, perturbation theory with a field and Allen–Feldman sums in our DFT code (95 atoms): 459 s on 16 vCPUs (AMD EPYC)."]}